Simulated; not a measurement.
{"series": "Guests making the same hops into vacancies of amorphous WSi₂, in which only the guest changes", "guest": "Zr", "host": "amorphous WSi₂", "what": "One Zr atom on a site of W, hopping into a vacancy of that site's element beside it. A real glass needn't diffuse by vacancies, which can close up, above all when it's warm.", "method": "Plane-wave PAW DFT in our DFT code, in neutral cells at the host's own lattice, with a Gaussian smearing of 0.1 eV and no vibrational terms. r²SCAN relaxed the atoms to about 0.025 eV/Å, and ran climbing-image elastic bands to 0.06, at the one k-point (¼, ¼, ¼) and without the program's default test that a top has only one unstable direction. Its energies are single points with a search for lower electronic states, on a shifted 2×2×2 mesh, with a smooth cutoff centred on 510 eV, and are extrapolated to no smearing. PBEsol and RPBE have the same structures, scaled to the host's volume in that functional, with no relaxation or search of their own, so a very low barrier can come out negative. They start from r²SCAN's state, or for a foreign guest from V to Ni afresh, with a moment on it.", "search": "The learned potential PET-MAD-S 1.6 tried 24 random vacancies, each with up to three of its nearest like atoms. 23 stayed open at both ends of a hop with a barrier, and each took its easiest such hop. r²SCAN ran 12 of them for the host's own atom, and these are among those that it confirmed. So they aren't a fair sample of all its sites, and probably favour that atom over a guest. A guest starts from that atom's band. The potential also relaxed three bowed paths for it, and r²SCAN ran the lowest that went another way, if that was about as low. Other neighbours' hops, and the vacancy's way back round the guest, weren't tried.", "definitions": "The substitution energy is that of exchanging a host atom for the guest, with both elements as reservoirs. It and the binding count from any lower state to which the host relaxed once its atom was put back (host_settled_by_eV). A vacancy's formation energy is against its own element too. The binding is positive where the guest makes the vacancy cheaper to form. The barrier is the path's top over its start. The activation over the host's own atom is the guest's barrier, less that atom's on the same hop and less the binding. An element's reference is its crystal, relaxed in each functional: hexagonal close-packed Zr; body-centred cubic W. A rate is (kT/h) exp(−barrier/kT), with that prefactor assumed, for a guest that is already at the start. It ignores the hop back, and so is no rate of diffusion. Neighbours lie within 0.45 Å of the sum of the two covalent radii. Charges and volumes are Bader's, and are null where the program warned of unstable basins at or beside the guest, and for Be, whose charges proved erratic. Moments are Hirshfeld's, and in a host that is otherwise no magnet a small one on the cell alone may be an artefact. atoms_near lists those within 3.6 Å of the guest, by their x, y and z from it in Å. band is at the one k-point, and gives each image's distance of the guest from its start in Å, and its energy in eV. Of the other bands, an unfinished one was usually stopped as too high, so its top is no saddle, and one to no well ends under 0.05 eV below its top. band's_warnings are the program's own codes. estimated_change_at_a_relaxed_volume_eV comes from the pressures and the bulk modulus, and isn't included in any value.", "lab_check": "This sort of host hasn't been checked. In metallic glasses, changes between guests in the main method's mean activation over the host's own atom missed those in measured activation energies of diffusion by 105% of their size.", "known_errors": "Sites differ, and one guest's barriers in one host scatter by a median 60% of their mean. A missed path leaves a barrier too high. Twice as many bowed paths from another seed moved 48 barriers by a mean of 0.000 eV (0.0% of their mean size). Going from the one k-point to the mesh moved 1309 barriers of voids and vacancies by a mean of 0.05 eV (5% of their mean size), and a 3×3×3 mesh then moved 16 voids' barriers by a mean of 0.02 eV (1% of their mean size). VASP's r²SCAN, on the same structures, differed from 23 barriers by a mean of 0.005 eV (0.5% of their mean size). The test of a top's order left 13 voids' barriers unchanged, 12 of them in metallic glasses. Three more, in trial cells of nitrides, gave no comparison, as the repeat found a lower start. No larger cell was tried.", "the_host": {"cells": "3 periodic cells with no surface, chosen from four or five for a low energy and no strong Bragg peak, though so small a cell can be partly ordered or demixed. Learned potentials quenched them from the melt (NEP89, under 1 GPa, at about 2 and 10 K/ps). The learned PET-MAD-S 1.6 annealed each briefly and kept whichever of 580 or more local disturbances, swaps of unlike atoms among them, lowered it, and r²SCAN relaxed it to about zero stress. Such a glass can still settle further, and a deposited film can be more porous, less pure or crystalline.", "atoms_in_a_cell": {"Si": 72, "W": 36}, "in_r²SCAN_without_spin": {"density_g_cm3": 9.02, "one_cell's_rough_bulk_modulus_GPa": 180, "states_at_the_Fermi_level_per_eV_and_atom": 0.32, "mean_Bader_charges_e": {"Si": -0.1, "W": 0.2}}}, "over_the_hops": {"on_W_sites": {"substitution_energy_eV": {"count": 4, "mean": {"r²SCAN": -0.43, "PBEsol": -0.49, "RPBE": -0.47}, "r²SCAN's_range": [-1.33, 0.07], "r²SCAN's_standard_error": 0.31, "methods'_agreement_beyond_0.05_eV": {"on_each_member's_sign": {"agree": 3, "disagree": 1}, "on_each_pair's_order": {"agree": 6, "disagree": 0}}}, "binding_to_the_vacancy_eV": {"count": 2, "mean": {"r²SCAN": -0.08, "PBEsol": -0.08, "RPBE": -0.08}, "r²SCAN's_range": [-0.15, 0.0], "r²SCAN's_standard_error": 0.08, "methods'_agreement_beyond_0.05_eV": {"on_each_member's_sign": {"agree": 1, "disagree": 0, "too_close_to_tell": 1}, "on_each_pair's_order": {"agree": 1, "disagree": 0}}}, "barrier_eV": {"count": 2, "mean": {"r²SCAN": 0.5, "PBEsol": 0.63, "RPBE": 0.59}, "r²SCAN's_range": [0.36, 0.64], "r²SCAN's_standard_error": 0.14, "methods'_agreement_beyond_0.05_eV": {"on_each_member's_sign": {"agree": 2, "disagree": 0}, "on_each_pair's_order": {"agree": 1, "disagree": 0}}}, "activation_over_the_host's_own_atom_eV": {"count": 2, "mean": {"r²SCAN": -2.13, "PBEsol": -1.94, "RPBE": -1.88}, "r²SCAN's_range": [-2.3, -1.97], "r²SCAN's_standard_error": 0.17, "methods'_agreement_beyond_0.05_eV": {"on_each_member's_sign": {"agree": 2, "disagree": 0}, "on_each_pair's_order": {"agree": 1, "disagree": 0}}}}}, "hops": [{"hop": 1, "cell": 1, "between_sites_of": "W", "doubts": ["Some of these results are doubtful; see the notes after them."], "barrier_eV": {"r²SCAN": 0.64, "PBEsol": 0.68, "RPBE": 0.67}, "end_over_start_eV": {"r²SCAN": -0.16, "PBEsol": -0.02, "RPBE": 0.0}, "substitution_energy_eV": {"r²SCAN": 0.07, "PBEsol": -0.06, "RPBE": -0.05}, "binding_to_the_vacancy_eV": {"r²SCAN": -0.15, "PBEsol": -0.12, "RPBE": -0.13}, "activation_over_the_host's_own_atom_eV": {"r²SCAN": -2.3, "PBEsol": -2.07, "RPBE": -2.05}, "barrier_of_the_host's_own_atom_eV": {"r²SCAN": 3.1, "PBEsol": 2.87, "RPBE": 2.85}, "vacancy's_formation_energy_with_no_guest_eV": {"PBEsol": 0.67, "RPBE": 0.39}, "log10_of_the_hop's_rate_per_s": {"100 °C": {"r²SCAN": 4.2, "PBEsol": 3.7, "RPBE": 3.8, "spread": 0.5}, "400 °C": {"r²SCAN": 8.3, "PBEsol": 8.0, "RPBE": 8.1, "spread": 0.3}}, "in_r²SCAN": {"with_no_vacancy": {"distance_from_the_site_Å": 0.0, "neighbours": {"Si": {"count": 9, "shortest_Å": 2.58, "mean_Å": 2.68}, "W": {"count": 2, "shortest_Å": 2.94, "mean_Å": 3.18}}, "charge_e": 1.31, "volume_Å³": 12.8, "moment_μB": 0.0}, "at_the_start": {"neighbours": {"Si": {"count": 9, "shortest_Å": 2.59, "mean_Å": 2.69}, "W": {"count": 1, "shortest_Å": 3.48, "mean_Å": 3.48}}, "charge_e": 1.3, "volume_Å³": 13.6, "moment_μB": 0.0, "atoms_near": "Si -0.55 0.53 -2.48; Si -1.34 1.66 1.55; Si -0.65 -2.42 -0.83; Si -2.46 0.62 -0.85; Si 2.04 0.78 1.53; Si 0.55 2.38 -1.14; Si -1.44 -1.15 1.98; Si 1.04 -2.17 1.29; Si 2.46 0.69 -1.35; W -3.03 -1.70 0.14; Si 0.72 -1.49 -3.08"}, "at_the_top": {"neighbours": {"Si": {"count": 10, "shortest_Å": 2.56, "mean_Å": 2.73}, "W": {"count": 1, "shortest_Å": 3.45, "mean_Å": 3.45}}, "charge_e": 1.28, "volume_Å³": 13.4, "moment_μB": 0.0, "atoms_near": "Si -1.00 2.15 0.97; Si -0.85 -2.38 -0.50; Si -0.69 0.62 -2.42; Si 1.00 -1.59 1.85; Si 1.97 0.96 1.52; Si 0.54 2.38 -1.12; Si -2.50 0.80 -0.71; Si -1.47 -0.84 2.15; Si 2.44 0.82 -1.24; Si 0.69 -1.23 -2.90; W -3.10 -1.48 0.31"}, "moving_most_across_the_top": "Si, 2.6 Å from the guest", "at_the_end": {"neighbours": {"Si": {"count": 9, "shortest_Å": 2.66, "mean_Å": 2.79}, "W": {"count": 3, "shortest_Å": 3.14, "mean_Å": 3.34}}, "charge_e": 1.39, "volume_Å³": 13.9, "moment_μB": 0.0}, "jump_Å": 2.39, "neighbours_left_behind": 6, "other_atoms_that_moved_over_1_Å": ["Si 1.3", "Si 1.2"], "band": [[0.0, 0.0], [0.0, 0.08], [0.1, 0.12], [0.2, 0.66], [0.3, 0.51], [0.4, 0.43], [0.7, 0.35], [1.5, 0.24], [2.0, 0.07], [2.3, 0.13], [2.4, -0.09]], "moved_with_spin": false, "rise_in_the_cell's_pressure_from_start_to_top_GPa": 0.18, "estimated_change_at_a_relaxed_volume_eV": {"barrier": -0.01}}, "notes_on_the_results": {"doubts": ["The motion across the top is chiefly that of other atoms, so the barrier of the hopping atom's own step may differ."]}}, {"hop": 2, "cell": 1, "between_sites_of": "W", "barrier_eV": {"r²SCAN": 0.36, "PBEsol": 0.58, "RPBE": 0.5}, "end_over_start_eV": {"r²SCAN": -1.89, "PBEsol": -1.71, "RPBE": -1.61}, "substitution_energy_eV": {"r²SCAN": -0.37, "PBEsol": -0.47, "RPBE": -0.45}, "binding_to_the_vacancy_eV": {"r²SCAN": 0.0, "PBEsol": -0.04, "RPBE": -0.03}, "activation_over_the_host's_own_atom_eV": {"r²SCAN": -1.97, "PBEsol": -1.82, "RPBE": -1.7}, "barrier_of_the_host's_own_atom_eV": {"r²SCAN": 2.32, "PBEsol": 2.43, "RPBE": 2.23}, "vacancy's_formation_energy_with_no_guest_eV": {"r²SCAN": 2.34, "PBEsol": 2.19, "RPBE": 1.98}, "log10_of_the_hop's_rate_per_s": {"100 °C": {"r²SCAN": 8.0, "PBEsol": 5.1, "RPBE": 6.1, "spread": 2.9}, "400 °C": {"r²SCAN": 10.4, "PBEsol": 8.8, "RPBE": 9.4, "spread": 1.6}}, "in_r²SCAN": {"with_no_vacancy": {"distance_from_the_site_Å": 0.1, "neighbours": {"Si": {"count": 8, "shortest_Å": 2.58, "mean_Å": 2.73}, "W": {"count": 5, "shortest_Å": 2.76, "mean_Å": 2.94}}, "charge_e": 1.32, "volume_Å³": 12.2, "moment_μB": 0.0}, "at_the_start": {"neighbours": {"Si": {"count": 8, "shortest_Å": 2.6, "mean_Å": 2.73}, "W": {"count": 4, "shortest_Å": 2.76, "mean_Å": 2.91}}, "charge_e": 1.32, "volume_Å³": 12.5, "moment_μB": 0.0, "atoms_near": "Si -0.53 1.89 -1.70; Si -1.24 -0.85 -2.13; Si -0.04 -1.94 1.77; Si 1.53 -1.51 -1.58; Si -0.95 2.34 1.01; W 1.24 1.03 2.24; Si -2.42 -1.31 0.38; Si 1.87 1.03 -1.96; W 2.39 -1.43 0.80; Si 1.60 2.47 0.00; W -2.71 1.01 -0.64; W -1.86 0.23 2.34"}, "at_the_top": {"neighbours": {"Si": {"count": 8, "shortest_Å": 2.58, "mean_Å": 2.76}, "W": {"count": 4, "shortest_Å": 2.82, "mean_Å": 2.96}}, "charge_e": 1.36, "volume_Å³": 13.3, "moment_μB": 0.0, "atoms_near": "Si -0.38 2.09 -1.46; Si 0.09 -1.66 2.04; Si -1.30 0.04 -2.32; Si 1.73 -1.40 -1.47; Si -0.92 2.34 1.14; W 1.23 1.04 2.31; Si -2.51 -1.23 0.46; Si 1.96 1.15 -1.87; W 2.46 -1.37 0.94; W -2.77 1.09 -0.48; Si 1.64 2.53 0.11; W -1.82 0.28 2.42"}, "moving_most_across_the_top": "Si, 2.7 Å from the guest", "at_the_end": {"neighbours": {"Si": {"count": 11, "shortest_Å": 2.57, "mean_Å": 2.76}, "W": {"count": 1, "shortest_Å": 3.33, "mean_Å": 3.33}}, "charge_e": 1.34, "volume_Å³": 13.1, "moment_μB": 0.0}, "jump_Å": 2.95, "neighbours_left_behind": 7, "other_atoms_that_moved_over_1_Å": [], "band": [[0.0, 0.0], [0.1, 0.04], [0.2, 0.34], [0.4, 0.13], [0.8, 0.16], [1.7, 0.02], [2.2, -0.35], [2.6, -0.58], [2.9, -1.1], [2.9, -0.92], [3.0, -1.71]], "other_bands'_tops_eV": ["0.39"], "moved_with_spin": false, "rise_in_the_cell's_pressure_from_start_to_top_GPa": 0.33, "estimated_change_at_a_relaxed_volume_eV": {"barrier": -0.01}}}, {"hop": 3, "cell": 2, "between_sites_of": "W", "no_barrier": "The guest hardly rests at its start, as its path rises by under 0.05 eV, on the band or in the single points.", "no_binding": "The pair falls from its start with hardly any barrier, so that is no resting place.", "substitution_energy_eV": {"r²SCAN": -1.33, "PBEsol": -1.29, "RPBE": -1.24}, "barrier_of_the_host's_own_atom_eV": {"r²SCAN": 1.42, "PBEsol": 1.6, "RPBE": 1.46}, "vacancy's_formation_energy_with_no_guest_eV": {"PBEsol": 1.51, "RPBE": 1.26}, "in_r²SCAN": {"with_no_vacancy": {"distance_from_the_site_Å": 0.2, "neighbours": {"Si": {"count": 7, "shortest_Å": 2.62, "mean_Å": 2.8}, "W": {"count": 6, "shortest_Å": 2.84, "mean_Å": 3.07}}, "charge_e": 1.45, "volume_Å³": 13.0, "moment_μB": 0.0}, "at_the_start": {"neighbours": {"Si": {"count": 6, "shortest_Å": 2.58, "mean_Å": 2.72}, "W": {"count": 5, "shortest_Å": 2.91, "mean_Å": 3.16}}, "charge_e": 1.44, "volume_Å³": 14.0, "moment_μB": 0.0, "atoms_near": "Si 1.10 -0.53 -2.28; Si -2.54 -0.02 -0.58; Si -0.43 2.49 0.79; Si 0.17 -0.24 2.75; Si -0.26 -2.70 0.82; Si 2.79 -0.11 0.62; W -2.04 -1.05 1.79; W 1.65 1.76 1.88; W -1.71 2.32 -1.43; W -1.38 -0.51 -2.88; Si 0.72 2.89 -1.52; W -1.99 -2.49 -1.07; Si -2.33 1.58 2.07"}}}, {"hop": 4, "cell": 3, "between_sites_of": "W", "no_barrier": "Beside this guest, a host atom (Si) moved into the vacancy, so the guest doesn't make this hop.", "no_binding": "The vacancy didn't stay open beside this guest.", "substitution_energy_eV": {"r²SCAN": -0.07, "PBEsol": -0.16, "RPBE": -0.14}, "barrier_of_the_host's_own_atom_eV": {"r²SCAN": 2.56, "PBEsol": 2.48, "RPBE": 2.4}, "vacancy's_formation_energy_with_no_guest_eV": {"r²SCAN": 1.39, "PBEsol": 1.53, "RPBE": 1.28}, "in_r²SCAN": {"with_no_vacancy": {"distance_from_the_site_Å": 0.5, "neighbours": {"Si": {"count": 10, "shortest_Å": 2.61, "mean_Å": 2.83}, "W": {"count": 4, "shortest_Å": 3.06, "mean_Å": 3.24}}, "charge_e": 1.41, "volume_Å³": 13.2, "moment_μB": 0.0}, "at_the_start": {"neighbours": {"Si": {"count": 10, "shortest_Å": 2.61, "mean_Å": 2.81}, "W": {"count": 3, "shortest_Å": 3.11, "mean_Å": 3.32}}, "charge_e": 1.44, "volume_Å³": 13.5, "moment_μB": 0.0, "atoms_near": "Si 2.00 -1.67 -0.25; Si -0.67 2.39 0.99; Si -2.61 -0.39 0.63; Si -2.16 -0.07 -1.67; Si -1.17 0.42 2.50; Si 1.64 1.65 1.63; Si -1.05 2.10 -1.60; Si 1.38 1.08 -2.29; Si -0.92 -2.67 0.92; Si -0.15 -2.71 -1.30; W 3.02 0.65 -0.38; W 1.20 3.10 -0.75; W 2.52 -0.80 2.20; Si 0.97 -1.08 -3.16"}}}], "run_times": ["r²SCAN relaxations and elastic bands in our DFT code, for a hop into a vacancy, 4 runs (107 atoms): 31 to 55 s each on one H200.", "searches for lower electronic states, and single points in r²SCAN, PBEsol and RPBE, in our DFT code, 6 runs (107 to 108 atoms): 21 to 77 s each on one H200.", "a search for paths on the learned potential PET-MAD-S 1.6, 4 runs (107 atoms): 444 to 649 s each on 4 vCPUs (AMD EPYC, Intel Xeon).", "r²SCAN relaxations and elastic bands in our DFT code, for a hop into a vacancy, 4 runs (107 atoms): 33 to 79 s each on one H100.", "searches for lower electronic states, and single points in r²SCAN, PBEsol and RPBE, in our DFT code, 9 runs (107 to 108 atoms): 25 to 85 s each on one H100.", "r²SCAN relaxations in our DFT code, of a guest on the host's site, 4 runs (108 atoms): 98 to 166 s each on 8 vCPUs (AMD EPYC 9755).", "r²SCAN relaxation of an element's crystal in our DFT code, 2 runs (1 to 2 atoms): 9 to 12 s each on 8 vCPUs (AMD EPYC).", "PBEsol relaxation of an element's crystal in our DFT code, 2 runs (1 to 2 atoms): 7 to 8 s each on 8 vCPUs (AMD EPYC).", "RPBE relaxation of an element's crystal in our DFT code, 2 runs (1 to 2 atoms): 8 to 9 s each on 8 vCPUs (AMD EPYC)."]}